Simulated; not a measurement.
{"formula": "InGaSb2", "space_group": "R3m", "property": "vacancy", "of": {"defect": "In vacancy", "charge": 0}, "method": {"name": "r²SCAN+rVV10 supercell, relaxed in a fixed cell", "program": "dft", "known_error": "In 25 pure metals the vacancy's energy was 0.3 eV from the measured one on average and up to 1.1 eV off; no alloy or metallic compound was checked, and of magnetic compounds only two oxides, whose O vacancies were 0.3 and 0.9 eV too high."}, "notes": ["The values leave out spin–orbit coupling."], "caution": "The crystal's structure or ground state is in some doubt; see the notes after the results.", "structure": {"cell": {"a": 4.463, "c": 21.955}, "sites": [["In", "3a", 0, 0, 0], ["Ga", "3a", 0, 0, 0.4992], ["Sb", "3a", 0, 0, 0.1284], ["Sb", "3a", 0, 0, 0.6195]], "relaxed_in": "r²SCAN+rVV10", "starting_structure": "a calculated one from the Alexandria database"}, "values": {"formation_energy_with_its_atom_put_in_its_element_eV": null, "element_as": null, "change_of_net_moment_muB": null}, "ground_state": {"method": "r²SCAN+rVV10", "program": "dft", "energy_above_hull_meV_per_atom": 24, "magnetic_order": "none"}, "notes_on_the_results": {"notes": ["Its energy isn't settled. It seems to shift the Fermi level of so small a supercell, which can make its energy far too high. In a supercell of 48 atoms that repeats every 11.8 Å, the calculation gave 2.22 eV for the vacancy, against fcc In (space group Fm-3m). A lone vacancy's energy in this crystal may be very different, so nothing here counts as a value. A learned potential (PET-OMat) gave DFT its first guess.", "The remaining notes are on the crystal's structure and ground state.", "Another structure of this formula, one from Alexandria in space group I-42d, lies 18 meV per atom below the crystal.", "The ground state's bands, in r²SCAN+rVV10, touch or overlap only slightly, and that functional can close a real gap."]}, "run_times": {"this_property": ["The learned potential PET-OMat, relaxations of a supercell with a vacancy (47 atoms, 1 defect position): 58 s on 16 vCPUs (AMD EPYC).", "r²SCAN+rVV10 relaxation in a fixed cell, 3 runs (12 k-points): from 51 s (47 atoms, 5 steps) to 56 s (47 atoms, 7 steps) on 16 vCPUs (AMD EPYC), summing to 2.7 min.", "r²SCAN+rVV10 single point, 2 runs (4 atoms): 9 s (144 k-points) and 37 s (1,200 k-points) on 4 vCPUs (AMD EPYC).", "r²SCAN+rVV10 single point, 2 runs (47 atoms): 22 s (12 k-points) and 1.8 min (100 k-points) on 16 vCPUs (AMD EPYC).", "Together these used 96 vCPU-minutes.", "Its runs, timed or not, include those on the perfect crystal, but not any shared ones behind its element's energy."]}}